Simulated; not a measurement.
{"series": "A free film of monoclinic (P2₁/c) Hf0.5Zr0.5O2 with (-101) faces, 8 layers of cations thick, at its crystal's own lattice, with both faces ended alike", "what_changes": "the ending", "about": "These values are gathered from the members' own records, and the series may have further members that aren't given here. A pair of members is compared in the methods that have both. The methods disagree on it if two put it in opposite orders, each by more than any stated margin, and it's otherwise too close to tell if one is within that margin. Signs are counted likewise. A percentage is null where the mean size is within the margin. Agreement between methods doesn't show that they're right.", "quantities": [{"quantity": "the film's gap, in eV", "methods_and_checks": [{"for": ["bare"], "about": "Single points, in VASP unless another code is named, on r²SCAN+rVV10 structures that the learned potential PET-MAD searched, at 0 K with static nuclei. One-shot HSE06 is HSE06's energy and levels on r²SCAN+rVV10's orbitals, without self-consistency. The crystals' ionisation energies in HSE06, one-shot or self-consistent, against 9 from photoemission on oxides and GaN: 7% off on average (our mark is 10%), and 3 are too large in size; the changes between them are 71% off (mark 50%), and 24 of 27 go the right way. This missed our marks. A search with twice the effort, from another seed, found a lower form, by over 0.02 J/m², in 0 of 40 bare films that keep their phase. The largest gain was 0.00 J/m², or 0% of their mean surface energy. The records give the forms so found, but a film with no such start may have missed as much. One-shot gaps are wider than self-consistent ones by 10% in TiO2, 32% in CeO2, and within 5% of them in our other compounds that had both."}, {"for": ["1 × (H2O taken up) on each face", "2 × (H2O taken up) on each face", "3 × (H2O taken up) on each face", "4 × (H2O taken up) on each face", "5 × (H2O taken up) on each face", "1 × (HF taken up) on each face", "3 × (HF taken up) on each face", "1 × (HCl taken up) on each face", "3 × (HCl taken up) on each face", "1 × (NH3 taken up) on each face", "3 × (NH3 taken up) on each face", "1 × (O replaced by NH) on each face", "3 × (O replaced by NH) on each face"], "about": "Single points, in VASP unless another code is named, on r²SCAN+rVV10 structures that the learned potential PET-MAD searched, at 0 K with static nuclei. One-shot HSE06 is HSE06's energy and levels on r²SCAN+rVV10's orbitals, without self-consistency. The crystals' ionisation energies in HSE06, one-shot or self-consistent, against 9 from photoemission on oxides and GaN: 7% off on average (our mark is 10%), and 3 are too large in size; the changes between them are 71% off (mark 50%), and 24 of 27 go the right way. This missed our marks. A search with twice the effort, from another seed, found a lower form, by over 0.02 J/m², in 3 of 34 films with an ending or moved ions that keep their phase. The largest gain was 0.09 J/m², or 8% of their mean surface energy. The records give the forms so found, but a film with no such start may have missed as much. With hydrogen on the faces, the levels depend on which of several nearly tied arrangements is lowest. In 33 of our first 94 watered films with several forms, those within 0.1 eV of each other differed by over 0.5 eV in the vacuum's step, and by up to 1.9 eV, or 30% of an ionisation energy. One-shot gaps are wider than self-consistent ones by 10% in TiO2, 32% in CeO2, and within 5% of them in our other compounds that had both."}, {"for": ["1 × (O replaced by 2 F) on each face", "2 × (O replaced by 2 F) on each face", "3 × (O replaced by 2 F) on each face", "1 × (O replaced by 2 Cl) on each face", "1 × (3 O replaced by 2 N) on each face", "1 × (O added as a peroxide) on each face", "3 × (O added as a peroxide) on each face"], "about": "Single points, in VASP unless another code is named, on r²SCAN+rVV10 structures that the learned potential PET-MAD searched, at 0 K with static nuclei. One-shot HSE06 is HSE06's energy and levels on r²SCAN+rVV10's orbitals, without self-consistency. The crystals' ionisation energies in HSE06, one-shot or self-consistent, against 9 from photoemission on oxides and GaN: 7% off on average (our mark is 10%), and 3 are too large in size; the changes between them are 71% off (mark 50%), and 24 of 27 go the right way. This missed our marks. A search with twice the effort, from another seed, found a lower form, by over 0.02 J/m², in 3 of 34 films with an ending or moved ions that keep their phase. The largest gain was 0.09 J/m², or 8% of their mean surface energy. The records give the forms so found, but a film with no such start may have missed as much. One-shot gaps are wider than self-consistent ones by 10% in TiO2, 32% in CeO2, and within 5% of them in our other compounds that had both."}], "members": [{"member": "bare", "r²SCAN+rVV10": 4.6, "one-shot HSE06": 5.81, "HSE06": 5.71}, {"member": "1 × (H2O taken up) on each face", "note": "The bare film that its change counts from lies on another cut of the crystal, so that change includes rearranging the film from one cut to the other.", "r²SCAN+rVV10": 4.34, "one-shot HSE06": 5.55}, {"member": "2 × (H2O taken up) on each face", "r²SCAN+rVV10": 4.37, "one-shot HSE06": 5.56}, {"member": "3 × (H2O taken up) on each face", "note": "The bare film that its change counts from lies on another cut of the crystal, so that change includes rearranging the film from one cut to the other.", "r²SCAN+rVV10": 4.4, "one-shot HSE06": 5.59}, {"member": "4 × (H2O taken up) on each face", "note": "Some of its molecules are on no cation, and its levels depend on how those are turned, so they aren't compared."}, {"member": "5 × (H2O taken up) on each face", "note": "It lies on another cut of the crystal than the one that breaks the fewest bonds, on which it ended higher or left its phase. Its cut leaves part of a rumpled layer on each face, so each of its layers here joins parts of two. Like films may lie on either cut, and a difference between them can be mainly due to that. The bare film that its change counts from lies on another cut of the crystal, so that change includes rearranging the film from one cut to the other. Some of its molecules are on no cation, and its levels depend on how those are turned, so they aren't compared."}, {"member": "1 × (HF taken up) on each face", "note": "The bare film that its change counts from lies on another cut of the crystal, so that change includes rearranging the film from one cut to the other.", "r²SCAN+rVV10": 4.38, "one-shot HSE06": 5.57}, {"member": "3 × (HF taken up) on each face", "note": "The bare film that its change counts from lies on another cut of the crystal, so that change includes rearranging the film from one cut to the other.", "r²SCAN+rVV10": 4.36, "one-shot HSE06": 5.55}, {"member": "1 × (HCl taken up) on each face", "note": "The bare film that its change counts from lies on another cut of the crystal, so that change includes rearranging the film from one cut to the other.", "r²SCAN+rVV10": 4.23, "one-shot HSE06": 5.39}, {"member": "3 × (HCl taken up) on each face", "r²SCAN+rVV10": 3.72, "one-shot HSE06": 4.84}, {"member": "1 × (NH3 taken up) on each face", "r²SCAN+rVV10": 4.27, "one-shot HSE06": 5.39, "HSE06": 5.24}, {"member": "3 × (NH3 taken up) on each face", "note": "The first empty level of the film lies so near the vacuum's that it may be a state of the vacuum. The bare film that its change counts from lies on another cut of the crystal, so that change includes rearranging the film from one cut to the other.", "r²SCAN+rVV10": 3.68, "one-shot HSE06": 4.35}, {"member": "1 × (O replaced by 2 F) on each face", "note": "The bare film that its change counts from lies on another cut of the crystal, so that change includes rearranging the film from one cut to the other.", "r²SCAN+rVV10": 4.38, "one-shot HSE06": 5.58}, {"member": "2 × (O replaced by 2 F) on each face", "note": "The bare film that its change counts from lies on another cut of the crystal, so that change includes rearranging the film from one cut to the other.", "r²SCAN+rVV10": 4.39, "one-shot HSE06": 5.58}, {"member": "3 × (O replaced by 2 F) on each face", "note": "It lies on another cut of the crystal than the one that breaks the fewest bonds, on which it ended higher or left its phase. Its cut leaves part of a rumpled layer on each face, so each of its layers here joins parts of two. Like films may lie on either cut, and a difference between them can be mainly due to that. The bare film that its change counts from lies on another cut of the crystal, so that change includes rearranging the film from one cut to the other.", "r²SCAN+rVV10": 4.4, "one-shot HSE06": 5.6}, {"member": "1 × (O replaced by 2 Cl) on each face", "note": "The bare film that its change counts from lies on another cut of the crystal, so that change includes rearranging the film from one cut to the other.", "r²SCAN+rVV10": 3.84, "one-shot HSE06": 4.96}, {"member": "1 × (O replaced by NH) on each face", "r²SCAN+rVV10": 3.73, "one-shot HSE06": 4.78, "HSE06": 4.7}, {"member": "3 × (O replaced by NH) on each face", "r²SCAN+rVV10": 3.8, "one-shot HSE06": 4.73, "HSE06": 4.57}, {"member": "1 × (3 O replaced by 2 N) on each face", "r²SCAN+rVV10": 3.87, "one-shot HSE06": 4.92, "HSE06": 4.86}, {"member": "1 × (O added as a peroxide) on each face", "r²SCAN+rVV10": 3.42, "one-shot HSE06": 4.76, "HSE06": 4.59}, {"member": "3 × (O added as a peroxide) on each face", "note": "The bare film that its change counts from lies on another cut of the crystal, so that change includes rearranging the film from one cut to the other.", "r²SCAN+rVV10": 3.36, "one-shot HSE06": 4.7}], "agreement": {"margin": 0.05, "all methods": {"on_each_member's_sign": {"agree": 19, "disagree": 0}, "on_each_pair's_order": {"agree": 130, "disagree": 4, "too_close_to_tell": 37}}, "one-shot HSE06 against r²SCAN+rVV10": {"on_each_member's_sign": {"agree": 19, "disagree": 0}, "on_each_pair's_order": {"agree": 130, "disagree": 3, "too_close_to_tell": 38}, "mean_difference": 1.14, "mean_absolute_difference_as_percent_of_the_mean_size": 27.9, "mean_absolute_difference_in_changes_between_members_as_percent_of_their_mean_size": 34.1}, "HSE06 against r²SCAN+rVV10": {"on_each_member's_sign": {"agree": 6, "disagree": 0}, "on_each_pair's_order": {"agree": 13, "disagree": 1, "too_close_to_tell": 1}, "mean_difference": 0.997, "mean_absolute_difference_as_percent_of_the_mean_size": 25.2, "mean_absolute_difference_in_changes_between_members_as_percent_of_their_mean_size": 32.1}}}, {"quantity": "the crystal's ionisation energy through the film's faces, as their mean, in eV", "methods_and_checks": [{"for": ["bare"], "about": "Single points, in VASP unless another code is named, on r²SCAN+rVV10 structures that the learned potential PET-MAD searched, at 0 K with static nuclei. One-shot HSE06 is HSE06's energy and levels on r²SCAN+rVV10's orbitals, without self-consistency. The crystals' ionisation energies in HSE06, one-shot or self-consistent, against 9 from photoemission on oxides and GaN: 7% off on average (our mark is 10%), and 3 are too large in size; the changes between them are 71% off (mark 50%), and 24 of 27 go the right way. This missed our marks. A search with twice the effort, from another seed, found a lower form, by over 0.02 J/m², in 0 of 40 bare films that keep their phase. The largest gain was 0.00 J/m², or 0% of their mean surface energy. The records give the forms so found, but a film with no such start may have missed as much. One-shot gaps are wider than self-consistent ones by 10% in TiO2, 32% in CeO2, and within 5% of them in our other compounds that had both."}, {"for": ["1 × (H2O taken up) on each face", "2 × (H2O taken up) on each face", "3 × (H2O taken up) on each face", "4 × (H2O taken up) on each face", "5 × (H2O taken up) on each face", "1 × (HF taken up) on each face", "3 × (HF taken up) on each face", "1 × (HCl taken up) on each face", "3 × (HCl taken up) on each face", "1 × (NH3 taken up) on each face", "3 × (NH3 taken up) on each face", "1 × (O replaced by NH) on each face", "3 × (O replaced by NH) on each face"], "about": "Single points, in VASP unless another code is named, on r²SCAN+rVV10 structures that the learned potential PET-MAD searched, at 0 K with static nuclei. One-shot HSE06 is HSE06's energy and levels on r²SCAN+rVV10's orbitals, without self-consistency. The crystals' ionisation energies in HSE06, one-shot or self-consistent, against 9 from photoemission on oxides and GaN: 7% off on average (our mark is 10%), and 3 are too large in size; the changes between them are 71% off (mark 50%), and 24 of 27 go the right way. This missed our marks. A search with twice the effort, from another seed, found a lower form, by over 0.02 J/m², in 3 of 34 films with an ending or moved ions that keep their phase. The largest gain was 0.09 J/m², or 8% of their mean surface energy. The records give the forms so found, but a film with no such start may have missed as much. With hydrogen on the faces, the levels depend on which of several nearly tied arrangements is lowest. In 33 of our first 94 watered films with several forms, those within 0.1 eV of each other differed by over 0.5 eV in the vacuum's step, and by up to 1.9 eV, or 30% of an ionisation energy. One-shot gaps are wider than self-consistent ones by 10% in TiO2, 32% in CeO2, and within 5% of them in our other compounds that had both."}, {"for": ["1 × (O replaced by 2 F) on each face", "2 × (O replaced by 2 F) on each face", "3 × (O replaced by 2 F) on each face", "1 × (O replaced by 2 Cl) on each face", "1 × (3 O replaced by 2 N) on each face", "1 × (O added as a peroxide) on each face", "3 × (O added as a peroxide) on each face"], "about": "Single points, in VASP unless another code is named, on r²SCAN+rVV10 structures that the learned potential PET-MAD searched, at 0 K with static nuclei. One-shot HSE06 is HSE06's energy and levels on r²SCAN+rVV10's orbitals, without self-consistency. The crystals' ionisation energies in HSE06, one-shot or self-consistent, against 9 from photoemission on oxides and GaN: 7% off on average (our mark is 10%), and 3 are too large in size; the changes between them are 71% off (mark 50%), and 24 of 27 go the right way. This missed our marks. A search with twice the effort, from another seed, found a lower form, by over 0.02 J/m², in 3 of 34 films with an ending or moved ions that keep their phase. The largest gain was 0.09 J/m², or 8% of their mean surface energy. The records give the forms so found, but a film with no such start may have missed as much. One-shot gaps are wider than self-consistent ones by 10% in TiO2, 32% in CeO2, and within 5% of them in our other compounds that had both."}], "members": [{"member": "bare", "r²SCAN+rVV10": 6.7, "one-shot HSE06": 7.44, "HSE06": 7.37}, {"member": "1 × (H2O taken up) on each face", "note": "The bare film that its change counts from lies on another cut of the crystal, so that change includes rearranging the film from one cut to the other.", "r²SCAN+rVV10": 6.98, "one-shot HSE06": 7.72}, {"member": "2 × (H2O taken up) on each face", "r²SCAN+rVV10": 6.6, "one-shot HSE06": 7.33}, {"member": "3 × (H2O taken up) on each face", "note": "The bare film that its change counts from lies on another cut of the crystal, so that change includes rearranging the film from one cut to the other.", "r²SCAN+rVV10": 6.36, "one-shot HSE06": 7.09}, {"member": "4 × (H2O taken up) on each face", "note": "Some of its molecules are on no cation, and its levels depend on how those are turned, so they aren't compared."}, {"member": "5 × (H2O taken up) on each face", "note": "It lies on another cut of the crystal than the one that breaks the fewest bonds, on which it ended higher or left its phase. Its cut leaves part of a rumpled layer on each face, so each of its layers here joins parts of two. Like films may lie on either cut, and a difference between them can be mainly due to that. The bare film that its change counts from lies on another cut of the crystal, so that change includes rearranging the film from one cut to the other. Some of its molecules are on no cation, and its levels depend on how those are turned, so they aren't compared."}, {"member": "1 × (HF taken up) on each face", "note": "The bare film that its change counts from lies on another cut of the crystal, so that change includes rearranging the film from one cut to the other.", "r²SCAN+rVV10": 7.65, "one-shot HSE06": 8.39}, {"member": "3 × (HF taken up) on each face", "note": "The bare film that its change counts from lies on another cut of the crystal, so that change includes rearranging the film from one cut to the other.", "r²SCAN+rVV10": 8.04, "one-shot HSE06": 8.78}, {"member": "1 × (HCl taken up) on each face", "note": "The bare film that its change counts from lies on another cut of the crystal, so that change includes rearranging the film from one cut to the other.", "r²SCAN+rVV10": 8.16, "one-shot HSE06": 8.9}, {"member": "3 × (HCl taken up) on each face", "r²SCAN+rVV10": 8.44, "one-shot HSE06": 9.18}, {"member": "1 × (NH3 taken up) on each face", "r²SCAN+rVV10": 5.62, "one-shot HSE06": 6.35, "HSE06": 6.29}, {"member": "3 × (NH3 taken up) on each face", "note": "The first empty level of the film lies so near the vacuum's that it may be a state of the vacuum. The bare film that its change counts from lies on another cut of the crystal, so that change includes rearranging the film from one cut to the other.", "r²SCAN+rVV10": 4.25, "one-shot HSE06": 4.99}, {"member": "1 × (O replaced by 2 F) on each face", "note": "The bare film that its change counts from lies on another cut of the crystal, so that change includes rearranging the film from one cut to the other.", "r²SCAN+rVV10": 8.65, "one-shot HSE06": 9.39}, {"member": "2 × (O replaced by 2 F) on each face", "note": "The bare film that its change counts from lies on another cut of the crystal, so that change includes rearranging the film from one cut to the other.", "r²SCAN+rVV10": 9.18, "one-shot HSE06": 9.92}, {"member": "3 × (O replaced by 2 F) on each face", "note": "It lies on another cut of the crystal than the one that breaks the fewest bonds, on which it ended higher or left its phase. Its cut leaves part of a rumpled layer on each face, so each of its layers here joins parts of two. Like films may lie on either cut, and a difference between them can be mainly due to that. The bare film that its change counts from lies on another cut of the crystal, so that change includes rearranging the film from one cut to the other.", "r²SCAN+rVV10": 8.88, "one-shot HSE06": 9.61}, {"member": "1 × (O replaced by 2 Cl) on each face", "note": "The bare film that its change counts from lies on another cut of the crystal, so that change includes rearranging the film from one cut to the other.", "r²SCAN+rVV10": 8.99, "one-shot HSE06": 9.72}, {"member": "1 × (O replaced by NH) on each face", "r²SCAN+rVV10": 6.35, "one-shot HSE06": 7.08, "HSE06": 7.03}, {"member": "3 × (O replaced by NH) on each face", "r²SCAN+rVV10": 5.46, "one-shot HSE06": 6.2, "HSE06": 6.1}, {"member": "1 × (3 O replaced by 2 N) on each face", "r²SCAN+rVV10": 6.98, "one-shot HSE06": 7.71, "HSE06": 7.67}, {"member": "1 × (O added as a peroxide) on each face", "r²SCAN+rVV10": 7.69, "one-shot HSE06": 8.43, "HSE06": 8.46}, {"member": "3 × (O added as a peroxide) on each face", "note": "The bare film that its change counts from lies on another cut of the crystal, so that change includes rearranging the film from one cut to the other.", "r²SCAN+rVV10": 8.31, "one-shot HSE06": 9.04}], "agreement": {"margin": 0.05, "all methods": {"on_each_member's_sign": {"agree": 19, "disagree": 0}, "on_each_pair's_order": {"agree": 168, "disagree": 0, "too_close_to_tell": 3}}, "one-shot HSE06 against r²SCAN+rVV10": {"on_each_member's_sign": {"agree": 19, "disagree": 0}, "on_each_pair's_order": {"agree": 168, "disagree": 0, "too_close_to_tell": 3}, "mean_difference": 0.736, "mean_absolute_difference_as_percent_of_the_mean_size": 10.0, "mean_absolute_difference_in_changes_between_members_as_percent_of_their_mean_size": 0.3}, "HSE06 against r²SCAN+rVV10": {"on_each_member's_sign": {"agree": 6, "disagree": 0}, "on_each_pair's_order": {"agree": 15, "disagree": 0}, "mean_difference": 0.687, "mean_absolute_difference_as_percent_of_the_mean_size": 10.6, "mean_absolute_difference_in_changes_between_members_as_percent_of_their_mean_size": 4.6}}}, {"quantity": "the mean surface stress, in N/m", "methods_and_checks": [{"for": ["bare"], "about": "Single points, in VASP unless another code is named, on r²SCAN+rVV10 structures that the learned potential PET-MAD searched, at 0 K with static nuclei. One-shot HSE06 is HSE06's energy and levels on r²SCAN+rVV10's orbitals, without self-consistency. It hasn't been checked against measurements. A search with twice the effort, from another seed, found a lower form, by over 0.02 J/m², in 0 of 40 bare films that keep their phase. The largest gain was 0.00 J/m², or 0% of their mean surface energy. The records give the forms so found, but a film with no such start may have missed as much."}, {"for": ["1 × (H2O taken up) on each face", "2 × (H2O taken up) on each face", "3 × (H2O taken up) on each face", "4 × (H2O taken up) on each face", "5 × (H2O taken up) on each face", "1 × (HF taken up) on each face", "3 × (HF taken up) on each face", "1 × (HCl taken up) on each face", "3 × (HCl taken up) on each face", "1 × (NH3 taken up) on each face", "3 × (NH3 taken up) on each face", "1 × (O replaced by 2 F) on each face", "2 × (O replaced by 2 F) on each face", "3 × (O replaced by 2 F) on each face", "1 × (O replaced by 2 Cl) on each face", "1 × (O replaced by NH) on each face", "3 × (O replaced by NH) on each face", "1 × (3 O replaced by 2 N) on each face", "1 × (O added as a peroxide) on each face", "3 × (O added as a peroxide) on each face"], "about": "Single points, in VASP unless another code is named, on r²SCAN+rVV10 structures that the learned potential PET-MAD searched, at 0 K with static nuclei. One-shot HSE06 is HSE06's energy and levels on r²SCAN+rVV10's orbitals, without self-consistency. It hasn't been checked against measurements. A search with twice the effort, from another seed, found a lower form, by over 0.02 J/m², in 3 of 34 films with an ending or moved ions that keep their phase. The largest gain was 0.09 J/m², or 8% of their mean surface energy. The records give the forms so found, but a film with no such start may have missed as much."}], "members": [{"member": "bare", "r²SCAN+rVV10": -0.92}, {"member": "1 × (H2O taken up) on each face", "note": "The bare film that its change counts from lies on another cut of the crystal, so that change includes rearranging the film from one cut to the other.", "r²SCAN+rVV10": 1.33}, {"member": "2 × (H2O taken up) on each face", "r²SCAN+rVV10": 0.89}, {"member": "3 × (H2O taken up) on each face", "note": "The bare film that its change counts from lies on another cut of the crystal, so that change includes rearranging the film from one cut to the other.", "r²SCAN+rVV10": 0.44}, {"member": "4 × (H2O taken up) on each face", "note": "Some of its molecules are on no cation, and its levels depend on how those are turned, so they aren't compared.", "r²SCAN+rVV10": 0.24}, {"member": "5 × (H2O taken up) on each face", "note": "It lies on another cut of the crystal than the one that breaks the fewest bonds, on which it ended higher or left its phase. Its cut leaves part of a rumpled layer on each face, so each of its layers here joins parts of two. Like films may lie on either cut, and a difference between them can be mainly due to that. The bare film that its change counts from lies on another cut of the crystal, so that change includes rearranging the film from one cut to the other. Some of its molecules are on no cation, and its levels depend on how those are turned, so they aren't compared.", "r²SCAN+rVV10": -0.04}, {"member": "1 × (HF taken up) on each face", "note": "The bare film that its change counts from lies on another cut of the crystal, so that change includes rearranging the film from one cut to the other.", "r²SCAN+rVV10": 1.41}, {"member": "3 × (HF taken up) on each face", "note": "The bare film that its change counts from lies on another cut of the crystal, so that change includes rearranging the film from one cut to the other.", "r²SCAN+rVV10": 0.76}, {"member": "1 × (HCl taken up) on each face", "note": "The bare film that its change counts from lies on another cut of the crystal, so that change includes rearranging the film from one cut to the other.", "r²SCAN+rVV10": 1.62}, {"member": "3 × (HCl taken up) on each face", "r²SCAN+rVV10": -1.63}, {"member": "1 × (NH3 taken up) on each face", "r²SCAN+rVV10": 1.2}, {"member": "3 × (NH3 taken up) on each face", "note": "The first empty level of the film lies so near the vacuum's that it may be a state of the vacuum. The bare film that its change counts from lies on another cut of the crystal, so that change includes rearranging the film from one cut to the other.", "r²SCAN+rVV10": 0.36}, {"member": "1 × (O replaced by 2 F) on each face", "note": "The bare film that its change counts from lies on another cut of the crystal, so that change includes rearranging the film from one cut to the other.", "r²SCAN+rVV10": 1.5}, {"member": "2 × (O replaced by 2 F) on each face", "note": "The bare film that its change counts from lies on another cut of the crystal, so that change includes rearranging the film from one cut to the other.", "r²SCAN+rVV10": -0.88}, {"member": "3 × (O replaced by 2 F) on each face", "note": "It lies on another cut of the crystal than the one that breaks the fewest bonds, on which it ended higher or left its phase. Its cut leaves part of a rumpled layer on each face, so each of its layers here joins parts of two. Like films may lie on either cut, and a difference between them can be mainly due to that. The bare film that its change counts from lies on another cut of the crystal, so that change includes rearranging the film from one cut to the other.", "r²SCAN+rVV10": -0.11}, {"member": "1 × (O replaced by 2 Cl) on each face", "note": "The bare film that its change counts from lies on another cut of the crystal, so that change includes rearranging the film from one cut to the other.", "r²SCAN+rVV10": 1.05}, {"member": "1 × (O replaced by NH) on each face", "r²SCAN+rVV10": 1.28}, {"member": "3 × (O replaced by NH) on each face", "r²SCAN+rVV10": 0.71}, {"member": "1 × (3 O replaced by 2 N) on each face", "r²SCAN+rVV10": -0.03}, {"member": "1 × (O added as a peroxide) on each face", "r²SCAN+rVV10": 0.54}, {"member": "3 × (O added as a peroxide) on each face", "note": "The bare film that its change counts from lies on another cut of the crystal, so that change includes rearranging the film from one cut to the other.", "r²SCAN+rVV10": 0.44}]}, {"quantity": "the mean surface energy of its two faces, against free H2O at 0 K, in J/m²", "methods_and_checks": ["Single points, in VASP unless another code is named, on r²SCAN+rVV10 structures that the learned potential PET-MAD searched, at 0 K with static nuclei. One-shot HSE06 is HSE06's energy and levels on r²SCAN+rVV10's orbitals, without self-consistency. r²SCAN+rVV10's adsorption energies of water, with no vibrations, against 10 heats measured on oxides' powders: 39% off on average (our mark is 25%), and 10 are too large in size; the changes between them are 59% off (mark 50%), and 26 of 33 go the right way. This missed our marks. r²SCAN+rVV10's adsorption energies of water and ammonia, with no vibrations, against 6 from thermal desorption off single faces of TiO2 and MgO: 24% off on average (our mark is 25%), and 5 are too large in size; the changes between them are 40% off (mark 50%), and 6 of 6 go the right way. This met our marks. r²SCAN+rVV10's surface energies with water, against 7 measured on powders: 62% off on average (our mark is 25%), and 0 are too large in size; the changes between them are 92% off (mark 50%), and 13 of 17 go the right way. This missed our marks. A search with twice the effort, from another seed, found a lower form, by over 0.02 J/m², in 3 of 34 films with an ending or moved ions that keep their phase. The largest gain was 0.09 J/m², or 8% of their mean surface energy. The records give the forms so found, but a film with no such start may have missed as much."], "members": [{"member": "1 × (H2O taken up) on each face", "note": "The bare film that its change counts from lies on another cut of the crystal, so that change includes rearranging the film from one cut to the other.", "r²SCAN+rVV10": 0.899, "r²SCAN": 0.697, "PBEsol": 0.66, "LDA": 0.768, "one-shot HSE06": 0.604}, {"member": "2 × (H2O taken up) on each face", "r²SCAN+rVV10": 0.229, "r²SCAN": 0.116, "PBEsol": 0.068, "LDA": -0.038, "one-shot HSE06": 0.126}, {"member": "3 × (H2O taken up) on each face", "note": "The bare film that its change counts from lies on another cut of the crystal, so that change includes rearranging the film from one cut to the other.", "r²SCAN+rVV10": -0.282, "r²SCAN": -0.33, "PBEsol": -0.373, "LDA": -0.683, "one-shot HSE06": -0.217}, {"member": "4 × (H2O taken up) on each face", "note": "Some of its molecules are on no cation, and its levels depend on how those are turned, so they aren't compared.", "r²SCAN+rVV10": -0.629, "r²SCAN": -0.619, "PBEsol": -0.709, "LDA": -1.167, "one-shot HSE06": -0.448}, {"member": "5 × (H2O taken up) on each face", "note": "It lies on another cut of the crystal than the one that breaks the fewest bonds, on which it ended higher or left its phase. Its cut leaves part of a rumpled layer on each face, so each of its layers here joins parts of two. Like films may lie on either cut, and a difference between them can be mainly due to that. The bare film that its change counts from lies on another cut of the crystal, so that change includes rearranging the film from one cut to the other. Some of its molecules are on no cation, and its levels depend on how those are turned, so they aren't compared.", "r²SCAN+rVV10": -0.973, "r²SCAN": -0.904, "PBEsol": -1.016, "LDA": -1.655, "one-shot HSE06": -0.66}], "agreement": {"margin": 0.02, "all methods": {"on_each_member's_sign": {"agree": 4, "disagree": 1}, "on_each_pair's_order": {"agree": 10, "disagree": 0}}, "r²SCAN against r²SCAN+rVV10": {"on_each_member's_sign": {"agree": 5, "disagree": 0}, "on_each_pair's_order": {"agree": 10, "disagree": 0}, "mean_difference": -0.0568, "mean_absolute_difference_as_percent_of_the_mean_size": 14.7, "mean_absolute_difference_in_changes_between_members_as_percent_of_their_mean_size": 14.5}, "PBEsol against r²SCAN+rVV10": {"on_each_member's_sign": {"agree": 5, "disagree": 0}, "on_each_pair's_order": {"agree": 10, "disagree": 0}, "mean_difference": -0.123, "mean_absolute_difference_as_percent_of_the_mean_size": 20.4, "mean_absolute_difference_in_changes_between_members_as_percent_of_their_mean_size": 10.3}, "LDA against r²SCAN+rVV10": {"on_each_member's_sign": {"agree": 4, "disagree": 1}, "on_each_pair's_order": {"agree": 10, "disagree": 0}, "mean_difference": -0.404, "mean_absolute_difference_as_percent_of_the_mean_size": 67.0, "mean_absolute_difference_in_changes_between_members_as_percent_of_their_mean_size": 29.8}, "one-shot HSE06 against r²SCAN+rVV10": {"on_each_member's_sign": {"agree": 5, "disagree": 0}, "on_each_pair's_order": {"agree": 10, "disagree": 0}, "mean_difference": 0.0322, "mean_absolute_difference_as_percent_of_the_mean_size": 31.8, "mean_absolute_difference_in_changes_between_members_as_percent_of_their_mean_size": 32.6}}}, {"quantity": "the film's energy over the compound's usual crystal, against free H2O at 0 K, in meV per cation", "methods_and_checks": ["Single points, in VASP unless another code is named, on r²SCAN+rVV10 structures that the learned potential PET-MAD searched, at 0 K with static nuclei. One-shot HSE06 is HSE06's energy and levels on r²SCAN+rVV10's orbitals, without self-consistency. r²SCAN+rVV10's adsorption energies of water, with no vibrations, against 10 heats measured on oxides' powders: 39% off on average (our mark is 25%), and 10 are too large in size; the changes between them are 59% off (mark 50%), and 26 of 33 go the right way. This missed our marks. r²SCAN+rVV10's adsorption energies of water and ammonia, with no vibrations, against 6 from thermal desorption off single faces of TiO2 and MgO: 24% off on average (our mark is 25%), and 5 are too large in size; the changes between them are 40% off (mark 50%), and 6 of 6 go the right way. This met our marks. r²SCAN+rVV10's surface energies with water, against 7 measured on powders: 62% off on average (our mark is 25%), and 0 are too large in size; the changes between them are 92% off (mark 50%), and 13 of 17 go the right way. This missed our marks. A search with twice the effort, from another seed, found a lower form, by over 0.02 J/m², in 3 of 34 films with an ending or moved ions that keep their phase. The largest gain was 0.09 J/m², or 8% of their mean surface energy. The records give the forms so found, but a film with no such start may have missed as much."], "members": [{"member": "1 × (H2O taken up) on each face", "note": "The bare film that its change counts from lies on another cut of the crystal, so that change includes rearranging the film from one cut to the other.", "r²SCAN+rVV10": 245.7, "r²SCAN": 190.6, "PBEsol": 180.3, "LDA": 210.0, "one-shot HSE06": 165.1}, {"member": "2 × (H2O taken up) on each face", "r²SCAN+rVV10": 62.5, "r²SCAN": 31.6, "PBEsol": 18.7, "LDA": -10.3, "one-shot HSE06": 34.4}, {"member": "3 × (H2O taken up) on each face", "note": "The bare film that its change counts from lies on another cut of the crystal, so that change includes rearranging the film from one cut to the other.", "r²SCAN+rVV10": -77.2, "r²SCAN": -90.2, "PBEsol": -102.0, "LDA": -186.6, "one-shot HSE06": -59.4}, {"member": "4 × (H2O taken up) on each face", "note": "Some of its molecules are on no cation, and its levels depend on how those are turned, so they aren't compared.", "r²SCAN+rVV10": -171.9, "r²SCAN": -169.3, "PBEsol": -193.8, "LDA": -318.9, "one-shot HSE06": -122.3}, {"member": "5 × (H2O taken up) on each face", "note": "It lies on another cut of the crystal than the one that breaks the fewest bonds, on which it ended higher or left its phase. Its cut leaves part of a rumpled layer on each face, so each of its layers here joins parts of two. Like films may lie on either cut, and a difference between them can be mainly due to that. The bare film that its change counts from lies on another cut of the crystal, so that change includes rearranging the film from one cut to the other. Some of its molecules are on no cation, and its levels depend on how those are turned, so they aren't compared.", "r²SCAN+rVV10": -265.9, "r²SCAN": -247.2, "PBEsol": -277.8, "LDA": -452.3, "one-shot HSE06": -180.4}], "agreement": {"margin": 3.0, "all methods": {"on_each_member's_sign": {"agree": 4, "disagree": 1}, "on_each_pair's_order": {"agree": 10, "disagree": 0}}, "r²SCAN against r²SCAN+rVV10": {"on_each_member's_sign": {"agree": 5, "disagree": 0}, "on_each_pair's_order": {"agree": 10, "disagree": 0}, "mean_difference": -15.5, "mean_absolute_difference_as_percent_of_the_mean_size": 14.6, "mean_absolute_difference_in_changes_between_members_as_percent_of_their_mean_size": 14.4}, "PBEsol against r²SCAN+rVV10": {"on_each_member's_sign": {"agree": 5, "disagree": 0}, "on_each_pair's_order": {"agree": 10, "disagree": 0}, "mean_difference": -33.6, "mean_absolute_difference_as_percent_of_the_mean_size": 20.4, "mean_absolute_difference_in_changes_between_members_as_percent_of_their_mean_size": 10.2}, "LDA against r²SCAN+rVV10": {"on_each_member's_sign": {"agree": 4, "disagree": 1}, "on_each_pair's_order": {"agree": 10, "disagree": 0}, "mean_difference": -110.0, "mean_absolute_difference_as_percent_of_the_mean_size": 67.0, "mean_absolute_difference_in_changes_between_members_as_percent_of_their_mean_size": 29.9}, "one-shot HSE06 against r²SCAN+rVV10": {"on_each_member's_sign": {"agree": 5, "disagree": 0}, "on_each_pair's_order": {"agree": 10, "disagree": 0}, "mean_difference": 8.84, "mean_absolute_difference_as_percent_of_the_mean_size": 31.8, "mean_absolute_difference_in_changes_between_members_as_percent_of_their_mean_size": 32.6}}}, {"quantity": "the energy of the change from the bare film, against free H2O at 0 K, in eV for each (H2O taken up)", "methods_and_checks": ["Single points, in VASP unless another code is named, on r²SCAN+rVV10 structures that the learned potential PET-MAD searched, at 0 K with static nuclei. One-shot HSE06 is HSE06's energy and levels on r²SCAN+rVV10's orbitals, without self-consistency. r²SCAN+rVV10's adsorption energies of water, with no vibrations, against 10 heats measured on oxides' powders: 39% off on average (our mark is 25%), and 10 are too large in size; the changes between them are 59% off (mark 50%), and 26 of 33 go the right way. This missed our marks. r²SCAN+rVV10's adsorption energies of water and ammonia, with no vibrations, against 6 from thermal desorption off single faces of TiO2 and MgO: 24% off on average (our mark is 25%), and 5 are too large in size; the changes between them are 40% off (mark 50%), and 6 of 6 go the right way. This met our marks. r²SCAN+rVV10's surface energies with water, against 7 measured on powders: 62% off on average (our mark is 25%), and 0 are too large in size; the changes between them are 92% off (mark 50%), and 13 of 17 go the right way. This missed our marks. A search with twice the effort, from another seed, found a lower form, by over 0.02 J/m², in 3 of 34 films with an ending or moved ions that keep their phase. The largest gain was 0.09 J/m², or 8% of their mean surface energy. The records give the forms so found, but a film with no such start may have missed as much."], "members": [{"member": "1 × (H2O taken up) on each face", "note": "The bare film that its change counts from lies on another cut of the crystal, so that change includes rearranging the film from one cut to the other.", "r²SCAN+rVV10": -1.81, "r²SCAN": -1.816, "PBEsol": -1.625, "LDA": -1.771, "one-shot HSE06": -1.772}, {"member": "2 × (H2O taken up) on each face", "r²SCAN+rVV10": -1.637, "r²SCAN": -1.544, "PBEsol": -1.459, "LDA": -1.766, "one-shot HSE06": -1.409}, {"member": "3 × (H2O taken up) on each face", "note": "The bare film that its change counts from lies on another cut of the crystal, so that change includes rearranging the film from one cut to the other.", "r²SCAN+rVV10": -1.464, "r²SCAN": -1.354, "PBEsol": -1.295, "LDA": -1.648, "one-shot HSE06": -1.189}, {"member": "4 × (H2O taken up) on each face", "note": "Some of its molecules are on no cation, and its levels depend on how those are turned, so they aren't compared.", "r²SCAN+rVV10": -1.288, "r²SCAN": -1.174, "PBEsol": -1.154, "LDA": -1.5, "one-shot HSE06": -1.018}, {"member": "5 × (H2O taken up) on each face", "note": "It lies on another cut of the crystal than the one that breaks the fewest bonds, on which it ended higher or left its phase. Its cut leaves part of a rumpled layer on each face, so each of its layers here joins parts of two. Like films may lie on either cut, and a difference between them can be mainly due to that. The bare film that its change counts from lies on another cut of the crystal, so that change includes rearranging the film from one cut to the other. Some of its molecules are on no cation, and its levels depend on how those are turned, so they aren't compared.", "r²SCAN+rVV10": -1.18, "r²SCAN": -1.064, "PBEsol": -1.058, "LDA": -1.414, "one-shot HSE06": -0.907}], "agreement": {"margin": 0.03, "all methods": {"on_each_member's_sign": {"agree": 5, "disagree": 0}, "on_each_pair's_order": {"agree": 9, "disagree": 0, "too_close_to_tell": 1}}, "r²SCAN against r²SCAN+rVV10": {"on_each_member's_sign": {"agree": 5, "disagree": 0}, "on_each_pair's_order": {"agree": 10, "disagree": 0}, "mean_difference": 0.0854, "mean_absolute_difference_as_percent_of_the_mean_size": 5.9, "mean_absolute_difference_in_changes_between_members_as_percent_of_their_mean_size": 16.5}, "PBEsol against r²SCAN+rVV10": {"on_each_member's_sign": {"agree": 5, "disagree": 0}, "on_each_pair's_order": {"agree": 10, "disagree": 0}, "mean_difference": 0.158, "mean_absolute_difference_as_percent_of_the_mean_size": 10.7, "mean_absolute_difference_in_changes_between_members_as_percent_of_their_mean_size": 10.6}, "LDA against r²SCAN+rVV10": {"on_each_member's_sign": {"agree": 5, "disagree": 0}, "on_each_pair's_order": {"agree": 9, "disagree": 0, "too_close_to_tell": 1}, "mean_difference": -0.144, "mean_absolute_difference_as_percent_of_the_mean_size": 10.8, "mean_absolute_difference_in_changes_between_members_as_percent_of_their_mean_size": 39.1}, "one-shot HSE06 against r²SCAN+rVV10": {"on_each_member's_sign": {"agree": 5, "disagree": 0}, "on_each_pair's_order": {"agree": 10, "disagree": 0}, "mean_difference": 0.217, "mean_absolute_difference_as_percent_of_the_mean_size": 14.7, "mean_absolute_difference_in_changes_between_members_as_percent_of_their_mean_size": 32.3}}}, {"quantity": "the mean surface energy of its two faces, against free HF at 0 K, in J/m²", "methods_and_checks": ["Single points, in VASP unless another code is named, on r²SCAN+rVV10 structures that the learned potential PET-MAD searched, at 0 K with static nuclei. One-shot HSE06 is HSE06's energy and levels on r²SCAN+rVV10's orbitals, without self-consistency. It hasn't been checked against measurements. A search with twice the effort, from another seed, found a lower form, by over 0.02 J/m², in 3 of 34 films with an ending or moved ions that keep their phase. The largest gain was 0.09 J/m², or 8% of their mean surface energy. The records give the forms so found, but a film with no such start may have missed as much."], "members": [{"member": "1 × (HF taken up) on each face", "note": "The bare film that its change counts from lies on another cut of the crystal, so that change includes rearranging the film from one cut to the other.", "r²SCAN+rVV10": 0.596, "r²SCAN": 0.383, "PBEsol": 0.364, "LDA": 0.488, "one-shot HSE06": 0.292}, {"member": "3 × (HF taken up) on each face", "note": "The bare film that its change counts from lies on another cut of the crystal, so that change includes rearranging the film from one cut to the other.", "r²SCAN+rVV10": -0.971, "r²SCAN": -1.057, "PBEsol": -0.971, "LDA": -1.21, "one-shot HSE06": -0.926}], "agreement": {"margin": 0.02, "all methods": {"on_each_member's_sign": {"agree": 2, "disagree": 0}, "on_each_pair's_order": {"agree": 1, "disagree": 0}}, "r²SCAN against r²SCAN+rVV10": {"on_each_member's_sign": {"agree": 2, "disagree": 0}, "on_each_pair's_order": {"agree": 1, "disagree": 0}, "mean_difference": -0.149, "mean_absolute_difference_as_percent_of_the_mean_size": 19.1, "mean_absolute_difference_in_changes_between_members_as_percent_of_their_mean_size": 8.1}, "PBEsol against r²SCAN+rVV10": {"on_each_member's_sign": {"agree": 2, "disagree": 0}, "on_each_pair's_order": {"agree": 1, "disagree": 0}, "mean_difference": -0.116, "mean_absolute_difference_as_percent_of_the_mean_size": 14.8, "mean_absolute_difference_in_changes_between_members_as_percent_of_their_mean_size": 14.8}, "LDA against r²SCAN+rVV10": {"on_each_member's_sign": {"agree": 2, "disagree": 0}, "on_each_pair's_order": {"agree": 1, "disagree": 0}, "mean_difference": -0.173, "mean_absolute_difference_as_percent_of_the_mean_size": 22.1, "mean_absolute_difference_in_changes_between_members_as_percent_of_their_mean_size": 8.4}, "one-shot HSE06 against r²SCAN+rVV10": {"on_each_member's_sign": {"agree": 2, "disagree": 0}, "on_each_pair's_order": {"agree": 1, "disagree": 0}, "mean_difference": -0.13, "mean_absolute_difference_as_percent_of_the_mean_size": 22.3, "mean_absolute_difference_in_changes_between_members_as_percent_of_their_mean_size": 22.3}}}, {"quantity": "the film's energy over the compound's usual crystal, against free HF at 0 K, in meV per cation", "methods_and_checks": ["Single points, in VASP unless another code is named, on r²SCAN+rVV10 structures that the learned potential PET-MAD searched, at 0 K with static nuclei. One-shot HSE06 is HSE06's energy and levels on r²SCAN+rVV10's orbitals, without self-consistency. It hasn't been checked against measurements. A search with twice the effort, from another seed, found a lower form, by over 0.02 J/m², in 3 of 34 films with an ending or moved ions that keep their phase. The largest gain was 0.09 J/m², or 8% of their mean surface energy. The records give the forms so found, but a film with no such start may have missed as much."], "members": [{"member": "1 × (HF taken up) on each face", "note": "The bare film that its change counts from lies on another cut of the crystal, so that change includes rearranging the film from one cut to the other.", "r²SCAN+rVV10": 162.9, "r²SCAN": 104.6, "PBEsol": 99.6, "LDA": 133.4, "one-shot HSE06": 79.8}, {"member": "3 × (HF taken up) on each face", "note": "The bare film that its change counts from lies on another cut of the crystal, so that change includes rearranging the film from one cut to the other.", "r²SCAN+rVV10": -265.4, "r²SCAN": -289.0, "PBEsol": -265.4, "LDA": -330.7, "one-shot HSE06": -253.0}], "agreement": {"margin": 3.0, "all methods": {"on_each_member's_sign": {"agree": 2, "disagree": 0}, "on_each_pair's_order": {"agree": 1, "disagree": 0}}, "r²SCAN against r²SCAN+rVV10": {"on_each_member's_sign": {"agree": 2, "disagree": 0}, "on_each_pair's_order": {"agree": 1, "disagree": 0}, "mean_difference": -41.0, "mean_absolute_difference_as_percent_of_the_mean_size": 19.1, "mean_absolute_difference_in_changes_between_members_as_percent_of_their_mean_size": 8.1}, "PBEsol against r²SCAN+rVV10": {"on_each_member's_sign": {"agree": 2, "disagree": 0}, "on_each_pair's_order": {"agree": 1, "disagree": 0}, "mean_difference": -31.7, "mean_absolute_difference_as_percent_of_the_mean_size": 14.8, "mean_absolute_difference_in_changes_between_members_as_percent_of_their_mean_size": 14.8}, "LDA against r²SCAN+rVV10": {"on_each_member's_sign": {"agree": 2, "disagree": 0}, "on_each_pair's_order": {"agree": 1, "disagree": 0}, "mean_difference": -47.4, "mean_absolute_difference_as_percent_of_the_mean_size": 22.1, "mean_absolute_difference_in_changes_between_members_as_percent_of_their_mean_size": 8.4}, "one-shot HSE06 against r²SCAN+rVV10": {"on_each_member's_sign": {"agree": 2, "disagree": 0}, "on_each_pair's_order": {"agree": 1, "disagree": 0}, "mean_difference": -35.4, "mean_absolute_difference_as_percent_of_the_mean_size": 22.3, "mean_absolute_difference_in_changes_between_members_as_percent_of_their_mean_size": 22.3}}}, {"quantity": "the energy of the change from the bare film, against free HF at 0 K, in eV for each (HF taken up)", "methods_and_checks": ["Single points, in VASP unless another code is named, on r²SCAN+rVV10 structures that the learned potential PET-MAD searched, at 0 K with static nuclei. One-shot HSE06 is HSE06's energy and levels on r²SCAN+rVV10's orbitals, without self-consistency. It hasn't been checked against measurements. A search with twice the effort, from another seed, found a lower form, by over 0.02 J/m², in 3 of 34 films with an ending or moved ions that keep their phase. The largest gain was 0.09 J/m², or 8% of their mean surface energy. The records give the forms so found, but a film with no such start may have missed as much."], "members": [{"member": "1 × (HF taken up) on each face", "note": "The bare film that its change counts from lies on another cut of the crystal, so that change includes rearranging the film from one cut to the other.", "r²SCAN+rVV10": -2.472, "r²SCAN": -2.504, "PBEsol": -2.271, "LDA": -2.384, "one-shot HSE06": -2.454}, {"member": "3 × (HF taken up) on each face", "note": "The bare film that its change counts from lies on another cut of the crystal, so that change includes rearranging the film from one cut to the other.", "r²SCAN+rVV10": -1.966, "r²SCAN": -1.884, "PBEsol": -1.73, "LDA": -2.032, "one-shot HSE06": -1.706}], "agreement": {"margin": 0.03, "all methods": {"on_each_member's_sign": {"agree": 2, "disagree": 0}, "on_each_pair's_order": {"agree": 1, "disagree": 0}}, "r²SCAN against r²SCAN+rVV10": {"on_each_member's_sign": {"agree": 2, "disagree": 0}, "on_each_pair's_order": {"agree": 1, "disagree": 0}, "mean_difference": 0.025, "mean_absolute_difference_as_percent_of_the_mean_size": 2.6, "mean_absolute_difference_in_changes_between_members_as_percent_of_their_mean_size": 22.5}, "PBEsol against r²SCAN+rVV10": {"on_each_member's_sign": {"agree": 2, "disagree": 0}, "on_each_pair's_order": {"agree": 1, "disagree": 0}, "mean_difference": 0.219, "mean_absolute_difference_as_percent_of_the_mean_size": 9.8, "mean_absolute_difference_in_changes_between_members_as_percent_of_their_mean_size": 6.9}, "LDA against r²SCAN+rVV10": {"on_each_member's_sign": {"agree": 2, "disagree": 0}, "on_each_pair's_order": {"agree": 1, "disagree": 0}, "mean_difference": 0.011, "mean_absolute_difference_as_percent_of_the_mean_size": 3.5, "mean_absolute_difference_in_changes_between_members_as_percent_of_their_mean_size": 30.4}, "one-shot HSE06 against r²SCAN+rVV10": {"on_each_member's_sign": {"agree": 2, "disagree": 0}, "on_each_pair's_order": {"agree": 1, "disagree": 0}, "mean_difference": 0.139, "mean_absolute_difference_as_percent_of_the_mean_size": 6.3, "mean_absolute_difference_in_changes_between_members_as_percent_of_their_mean_size": 47.8}}}, {"quantity": "the mean surface energy of its two faces, against free HCl at 0 K, in J/m²", "methods_and_checks": ["Single points, in VASP unless another code is named, on r²SCAN+rVV10 structures that the learned potential PET-MAD searched, at 0 K with static nuclei. One-shot HSE06 is HSE06's energy and levels on r²SCAN+rVV10's orbitals, without self-consistency. It hasn't been checked against measurements. A search with twice the effort, from another seed, found a lower form, by over 0.02 J/m², in 3 of 34 films with an ending or moved ions that keep their phase. The largest gain was 0.09 J/m², or 8% of their mean surface energy. The records give the forms so found, but a film with no such start may have missed as much."], "members": [{"member": "1 × (HCl taken up) on each face", "note": "The bare film that its change counts from lies on another cut of the crystal, so that change includes rearranging the film from one cut to the other.", "r²SCAN+rVV10": 0.67, "r²SCAN": 0.483, "PBEsol": 0.462, "LDA": 0.585, "one-shot HSE06": 0.379}, {"member": "3 × (HCl taken up) on each face", "r²SCAN+rVV10": -0.258, "r²SCAN": -0.224, "PBEsol": -0.315, "LDA": -0.608, "one-shot HSE06": -0.154}], "agreement": {"margin": 0.02, "all methods": {"on_each_member's_sign": {"agree": 2, "disagree": 0}, "on_each_pair's_order": {"agree": 1, "disagree": 0}}, "r²SCAN against r²SCAN+rVV10": {"on_each_member's_sign": {"agree": 2, "disagree": 0}, "on_each_pair's_order": {"agree": 1, "disagree": 0}, "mean_difference": -0.0765, "mean_absolute_difference_as_percent_of_the_mean_size": 23.8, "mean_absolute_difference_in_changes_between_members_as_percent_of_their_mean_size": 23.8}, "PBEsol against r²SCAN+rVV10": {"on_each_member's_sign": {"agree": 2, "disagree": 0}, "on_each_pair's_order": {"agree": 1, "disagree": 0}, "mean_difference": -0.133, "mean_absolute_difference_as_percent_of_the_mean_size": 28.6, "mean_absolute_difference_in_changes_between_members_as_percent_of_their_mean_size": 16.3}, "LDA against r²SCAN+rVV10": {"on_each_member's_sign": {"agree": 2, "disagree": 0}, "on_each_pair's_order": {"agree": 1, "disagree": 0}, "mean_difference": -0.218, "mean_absolute_difference_as_percent_of_the_mean_size": 46.9, "mean_absolute_difference_in_changes_between_members_as_percent_of_their_mean_size": 28.6}, "one-shot HSE06 against r²SCAN+rVV10": {"on_each_member's_sign": {"agree": 2, "disagree": 0}, "on_each_pair's_order": {"agree": 1, "disagree": 0}, "mean_difference": -0.0935, "mean_absolute_difference_as_percent_of_the_mean_size": 42.6, "mean_absolute_difference_in_changes_between_members_as_percent_of_their_mean_size": 42.6}}}, {"quantity": "the film's energy over the compound's usual crystal, against free HCl at 0 K, in meV per cation", "methods_and_checks": ["Single points, in VASP unless another code is named, on r²SCAN+rVV10 structures that the learned potential PET-MAD searched, at 0 K with static nuclei. One-shot HSE06 is HSE06's energy and levels on r²SCAN+rVV10's orbitals, without self-consistency. It hasn't been checked against measurements. A search with twice the effort, from another seed, found a lower form, by over 0.02 J/m², in 3 of 34 films with an ending or moved ions that keep their phase. The largest gain was 0.09 J/m², or 8% of their mean surface energy. The records give the forms so found, but a film with no such start may have missed as much."], "members": [{"member": "1 × (HCl taken up) on each face", "note": "The bare film that its change counts from lies on another cut of the crystal, so that change includes rearranging the film from one cut to the other.", "r²SCAN+rVV10": 183.2, "r²SCAN": 132.0, "PBEsol": 126.2, "LDA": 159.8, "one-shot HSE06": 103.6}, {"member": "3 × (HCl taken up) on each face", "r²SCAN+rVV10": -70.4, "r²SCAN": -61.3, "PBEsol": -86.1, "LDA": -166.3, "one-shot HSE06": -42.1}], "agreement": {"margin": 3.0, "all methods": {"on_each_member's_sign": {"agree": 2, "disagree": 0}, "on_each_pair's_order": {"agree": 1, "disagree": 0}}, "r²SCAN against r²SCAN+rVV10": {"on_each_member's_sign": {"agree": 2, "disagree": 0}, "on_each_pair's_order": {"agree": 1, "disagree": 0}, "mean_difference": -21.0, "mean_absolute_difference_as_percent_of_the_mean_size": 23.8, "mean_absolute_difference_in_changes_between_members_as_percent_of_their_mean_size": 23.8}, "PBEsol against r²SCAN+rVV10": {"on_each_member's_sign": {"agree": 2, "disagree": 0}, "on_each_pair's_order": {"agree": 1, "disagree": 0}, "mean_difference": -36.3, "mean_absolute_difference_as_percent_of_the_mean_size": 28.7, "mean_absolute_difference_in_changes_between_members_as_percent_of_their_mean_size": 16.3}, "LDA against r²SCAN+rVV10": {"on_each_member's_sign": {"agree": 2, "disagree": 0}, "on_each_pair's_order": {"agree": 1, "disagree": 0}, "mean_difference": -59.6, "mean_absolute_difference_as_percent_of_the_mean_size": 47.0, "mean_absolute_difference_in_changes_between_members_as_percent_of_their_mean_size": 28.6}, "one-shot HSE06 against r²SCAN+rVV10": {"on_each_member's_sign": {"agree": 2, "disagree": 0}, "on_each_pair's_order": {"agree": 1, "disagree": 0}, "mean_difference": -25.6, "mean_absolute_difference_as_percent_of_the_mean_size": 42.5, "mean_absolute_difference_in_changes_between_members_as_percent_of_their_mean_size": 42.5}}}, {"quantity": "the energy of the change from the bare film, against free HCl at 0 K, in eV for each (HCl taken up)", "methods_and_checks": ["Single points, in VASP unless another code is named, on r²SCAN+rVV10 structures that the learned potential PET-MAD searched, at 0 K with static nuclei. One-shot HSE06 is HSE06's energy and levels on r²SCAN+rVV10's orbitals, without self-consistency. It hasn't been checked against measurements. A search with twice the effort, from another seed, found a lower form, by over 0.02 J/m², in 3 of 34 films with an ending or moved ions that keep their phase. The largest gain was 0.09 J/m², or 8% of their mean surface energy. The records give the forms so found, but a film with no such start may have missed as much."], "members": [{"member": "1 × (HCl taken up) on each face", "note": "The bare film that its change counts from lies on another cut of the crystal, so that change includes rearranging the film from one cut to the other.", "r²SCAN+rVV10": -2.309, "r²SCAN": -2.285, "PBEsol": -2.058, "LDA": -2.172, "one-shot HSE06": -2.263}, {"member": "3 × (HCl taken up) on each face", "r²SCAN+rVV10": -1.446, "r²SCAN": -1.277, "PBEsol": -1.252, "LDA": -1.594, "one-shot HSE06": -1.143}], "agreement": {"margin": 0.03, "all methods": {"on_each_member's_sign": {"agree": 2, "disagree": 0}, "on_each_pair's_order": {"agree": 1, "disagree": 0}}, "r²SCAN against r²SCAN+rVV10": {"on_each_member's_sign": {"agree": 2, "disagree": 0}, "on_each_pair's_order": {"agree": 1, "disagree": 0}, "mean_difference": 0.0965, "mean_absolute_difference_as_percent_of_the_mean_size": 5.1, "mean_absolute_difference_in_changes_between_members_as_percent_of_their_mean_size": 16.8}, "PBEsol against r²SCAN+rVV10": {"on_each_member's_sign": {"agree": 2, "disagree": 0}, "on_each_pair's_order": {"agree": 1, "disagree": 0}, "mean_difference": 0.223, "mean_absolute_difference_as_percent_of_the_mean_size": 11.9, "mean_absolute_difference_in_changes_between_members_as_percent_of_their_mean_size": 6.6}, "LDA against r²SCAN+rVV10": {"on_each_member's_sign": {"agree": 2, "disagree": 0}, "on_each_pair's_order": {"agree": 1, "disagree": 0}, "mean_difference": -0.0055, "mean_absolute_difference_as_percent_of_the_mean_size": 7.6, "mean_absolute_difference_in_changes_between_members_as_percent_of_their_mean_size": 33.0}, "one-shot HSE06 against r²SCAN+rVV10": {"on_each_member's_sign": {"agree": 2, "disagree": 0}, "on_each_pair's_order": {"agree": 1, "disagree": 0}, "mean_difference": 0.175, "mean_absolute_difference_as_percent_of_the_mean_size": 9.3, "mean_absolute_difference_in_changes_between_members_as_percent_of_their_mean_size": 29.8}}}, {"quantity": "the mean surface energy of its two faces, against free NH3 at 0 K, in J/m²", "methods_and_checks": ["Single points, in VASP unless another code is named, on r²SCAN+rVV10 structures that the learned potential PET-MAD searched, at 0 K with static nuclei. One-shot HSE06 is HSE06's energy and levels on r²SCAN+rVV10's orbitals, without self-consistency. r²SCAN+rVV10's adsorption energies of water, with no vibrations, against 10 heats measured on oxides' powders: 39% off on average (our mark is 25%), and 10 are too large in size; the changes between them are 59% off (mark 50%), and 26 of 33 go the right way. This missed our marks. r²SCAN+rVV10's adsorption energies of water and ammonia, with no vibrations, against 6 from thermal desorption off single faces of TiO2 and MgO: 24% off on average (our mark is 25%), and 5 are too large in size; the changes between them are 40% off (mark 50%), and 6 of 6 go the right way. This met our marks. r²SCAN+rVV10's surface energies with water, against 7 measured on powders: 62% off on average (our mark is 25%), and 0 are too large in size; the changes between them are 92% off (mark 50%), and 13 of 17 go the right way. This missed our marks. A search with twice the effort, from another seed, found a lower form, by over 0.02 J/m², in 3 of 34 films with an ending or moved ions that keep their phase. The largest gain was 0.09 J/m², or 8% of their mean surface energy. The records give the forms so found, but a film with no such start may have missed as much."], "members": [{"member": "1 × (NH3 taken up) on each face", "r²SCAN+rVV10": 1.116, "r²SCAN": 0.973, "PBEsol": 0.868, "LDA": 0.9, "one-shot HSE06": 0.93, "HSE06": 0.923}, {"member": "3 × (NH3 taken up) on each face", "note": "The first empty level of the film lies so near the vacuum's that it may be a state of the vacuum. The bare film that its change counts from lies on another cut of the crystal, so that change includes rearranging the film from one cut to the other.", "r²SCAN+rVV10": 0.315, "r²SCAN": 0.316, "PBEsol": 0.236, "LDA": -0.035, "one-shot HSE06": 0.417}], "agreement": {"margin": 0.02, "all methods": {"on_each_member's_sign": {"agree": 1, "disagree": 1}, "on_each_pair's_order": {"agree": 1, "disagree": 0}}, "r²SCAN against r²SCAN+rVV10": {"on_each_member's_sign": {"agree": 2, "disagree": 0}, "on_each_pair's_order": {"agree": 1, "disagree": 0}, "mean_difference": -0.071, "mean_absolute_difference_as_percent_of_the_mean_size": 10.1, "mean_absolute_difference_in_changes_between_members_as_percent_of_their_mean_size": 18.0}, "PBEsol against r²SCAN+rVV10": {"on_each_member's_sign": {"agree": 2, "disagree": 0}, "on_each_pair's_order": {"agree": 1, "disagree": 0}, "mean_difference": -0.164, "mean_absolute_difference_as_percent_of_the_mean_size": 22.9, "mean_absolute_difference_in_changes_between_members_as_percent_of_their_mean_size": 21.1}, "LDA against r²SCAN+rVV10": {"on_each_member's_sign": {"agree": 1, "disagree": 1}, "on_each_pair's_order": {"agree": 1, "disagree": 0}, "mean_difference": -0.283, "mean_absolute_difference_as_percent_of_the_mean_size": 39.6, "mean_absolute_difference_in_changes_between_members_as_percent_of_their_mean_size": 16.7}, "one-shot HSE06 against r²SCAN+rVV10": {"on_each_member's_sign": {"agree": 2, "disagree": 0}, "on_each_pair's_order": {"agree": 1, "disagree": 0}, "mean_difference": -0.042, "mean_absolute_difference_as_percent_of_the_mean_size": 20.1, "mean_absolute_difference_in_changes_between_members_as_percent_of_their_mean_size": 36.0}}}, {"quantity": "the film's energy over the compound's usual crystal, against free NH3 at 0 K, in meV per cation", "methods_and_checks": ["Single points, in VASP unless another code is named, on r²SCAN+rVV10 structures that the learned potential PET-MAD searched, at 0 K with static nuclei. One-shot HSE06 is HSE06's energy and levels on r²SCAN+rVV10's orbitals, without self-consistency. r²SCAN+rVV10's adsorption energies of water, with no vibrations, against 10 heats measured on oxides' powders: 39% off on average (our mark is 25%), and 10 are too large in size; the changes between them are 59% off (mark 50%), and 26 of 33 go the right way. This missed our marks. r²SCAN+rVV10's adsorption energies of water and ammonia, with no vibrations, against 6 from thermal desorption off single faces of TiO2 and MgO: 24% off on average (our mark is 25%), and 5 are too large in size; the changes between them are 40% off (mark 50%), and 6 of 6 go the right way. This met our marks. r²SCAN+rVV10's surface energies with water, against 7 measured on powders: 62% off on average (our mark is 25%), and 0 are too large in size; the changes between them are 92% off (mark 50%), and 13 of 17 go the right way. This missed our marks. A search with twice the effort, from another seed, found a lower form, by over 0.02 J/m², in 3 of 34 films with an ending or moved ions that keep their phase. The largest gain was 0.09 J/m², or 8% of their mean surface energy. The records give the forms so found, but a film with no such start may have missed as much."], "members": [{"member": "1 × (NH3 taken up) on each face", "r²SCAN+rVV10": 305.1, "r²SCAN": 265.9, "PBEsol": 237.3, "LDA": 246.1, "one-shot HSE06": 254.3, "HSE06": 252.3}, {"member": "3 × (NH3 taken up) on each face", "note": "The first empty level of the film lies so near the vacuum's that it may be a state of the vacuum. The bare film that its change counts from lies on another cut of the crystal, so that change includes rearranging the film from one cut to the other.", "r²SCAN+rVV10": 86.1, "r²SCAN": 86.4, "PBEsol": 64.5, "LDA": -9.6, "one-shot HSE06": 114.0}], "agreement": {"margin": 3.0, "all methods": {"on_each_member's_sign": {"agree": 1, "disagree": 1}, "on_each_pair's_order": {"agree": 1, "disagree": 0}}, "r²SCAN against r²SCAN+rVV10": {"on_each_member's_sign": {"agree": 2, "disagree": 0}, "on_each_pair's_order": {"agree": 1, "disagree": 0}, "mean_difference": -19.5, "mean_absolute_difference_as_percent_of_the_mean_size": 10.1, "mean_absolute_difference_in_changes_between_members_as_percent_of_their_mean_size": 18.0}, "PBEsol against r²SCAN+rVV10": {"on_each_member's_sign": {"agree": 2, "disagree": 0}, "on_each_pair's_order": {"agree": 1, "disagree": 0}, "mean_difference": -44.7, "mean_absolute_difference_as_percent_of_the_mean_size": 22.9, "mean_absolute_difference_in_changes_between_members_as_percent_of_their_mean_size": 21.1}, "LDA against r²SCAN+rVV10": {"on_each_member's_sign": {"agree": 1, "disagree": 1}, "on_each_pair's_order": {"agree": 1, "disagree": 0}, "mean_difference": -77.4, "mean_absolute_difference_as_percent_of_the_mean_size": 39.5, "mean_absolute_difference_in_changes_between_members_as_percent_of_their_mean_size": 16.8}, "one-shot HSE06 against r²SCAN+rVV10": {"on_each_member's_sign": {"agree": 2, "disagree": 0}, "on_each_pair's_order": {"agree": 1, "disagree": 0}, "mean_difference": -11.5, "mean_absolute_difference_as_percent_of_the_mean_size": 20.1, "mean_absolute_difference_in_changes_between_members_as_percent_of_their_mean_size": 35.9}}}, {"quantity": "the energy of the change from the bare film, against free NH3 at 0 K, in eV for each (NH3 taken up)", "methods_and_checks": ["Single points, in VASP unless another code is named, on r²SCAN+rVV10 structures that the learned potential PET-MAD searched, at 0 K with static nuclei. One-shot HSE06 is HSE06's energy and levels on r²SCAN+rVV10's orbitals, without self-consistency. r²SCAN+rVV10's adsorption energies of water, with no vibrations, against 10 heats measured on oxides' powders: 39% off on average (our mark is 25%), and 10 are too large in size; the changes between them are 59% off (mark 50%), and 26 of 33 go the right way. This missed our marks. r²SCAN+rVV10's adsorption energies of water and ammonia, with no vibrations, against 6 from thermal desorption off single faces of TiO2 and MgO: 24% off on average (our mark is 25%), and 5 are too large in size; the changes between them are 40% off (mark 50%), and 6 of 6 go the right way. This met our marks. r²SCAN+rVV10's surface energies with water, against 7 measured on powders: 62% off on average (our mark is 25%), and 0 are too large in size; the changes between them are 92% off (mark 50%), and 13 of 17 go the right way. This missed our marks. A search with twice the effort, from another seed, found a lower form, by over 0.02 J/m², in 3 of 34 films with an ending or moved ions that keep their phase. The largest gain was 0.09 J/m², or 8% of their mean surface energy. The records give the forms so found, but a film with no such start may have missed as much."], "members": [{"member": "1 × (NH3 taken up) on each face", "r²SCAN+rVV10": -1.334, "r²SCAN": -1.214, "PBEsol": -1.169, "LDA": -1.482, "one-shot HSE06": -1.058, "HSE06": -1.067}, {"member": "3 × (NH3 taken up) on each face", "note": "The first empty level of the film lies so near the vacuum's that it may be a state of the vacuum. The bare film that its change counts from lies on another cut of the crystal, so that change includes rearranging the film from one cut to the other.", "r²SCAN+rVV10": -1.029, "r²SCAN": -0.883, "PBEsol": -0.85, "LDA": -1.176, "one-shot HSE06": -0.727}], "agreement": {"margin": 0.03, "all methods": {"on_each_member's_sign": {"agree": 2, "disagree": 0}, "on_each_pair's_order": {"agree": 1, "disagree": 0}}, "r²SCAN against r²SCAN+rVV10": {"on_each_member's_sign": {"agree": 2, "disagree": 0}, "on_each_pair's_order": {"agree": 1, "disagree": 0}, "mean_difference": 0.133, "mean_absolute_difference_as_percent_of_the_mean_size": 11.3, "mean_absolute_difference_in_changes_between_members_as_percent_of_their_mean_size": 8.5}, "PBEsol against r²SCAN+rVV10": {"on_each_member's_sign": {"agree": 2, "disagree": 0}, "on_each_pair's_order": {"agree": 1, "disagree": 0}, "mean_difference": 0.172, "mean_absolute_difference_as_percent_of_the_mean_size": 14.6, "mean_absolute_difference_in_changes_between_members_as_percent_of_their_mean_size": 4.6}, "LDA against r²SCAN+rVV10": {"on_each_member's_sign": {"agree": 2, "disagree": 0}, "on_each_pair's_order": {"agree": 1, "disagree": 0}, "mean_difference": -0.147, "mean_absolute_difference_as_percent_of_the_mean_size": 12.5, "mean_absolute_difference_in_changes_between_members_as_percent_of_their_mean_size": 0.3}, "one-shot HSE06 against r²SCAN+rVV10": {"on_each_member's_sign": {"agree": 2, "disagree": 0}, "on_each_pair's_order": {"agree": 1, "disagree": 0}, "mean_difference": 0.289, "mean_absolute_difference_as_percent_of_the_mean_size": 24.5, "mean_absolute_difference_in_changes_between_members_as_percent_of_their_mean_size": 8.5}}}, {"quantity": "the mean surface energy of its two faces, against free HF and H2O at 0 K, in J/m²", "methods_and_checks": ["Single points, in VASP unless another code is named, on r²SCAN+rVV10 structures that the learned potential PET-MAD searched, at 0 K with static nuclei. One-shot HSE06 is HSE06's energy and levels on r²SCAN+rVV10's orbitals, without self-consistency. It hasn't been checked against measurements. A search with twice the effort, from another seed, found a lower form, by over 0.02 J/m², in 3 of 34 films with an ending or moved ions that keep their phase. The largest gain was 0.09 J/m², or 8% of their mean surface energy. The records give the forms so found, but a film with no such start may have missed as much."], "members": [{"member": "1 × (O replaced by 2 F) on each face", "note": "The bare film that its change counts from lies on another cut of the crystal, so that change includes rearranging the film from one cut to the other.", "r²SCAN+rVV10": 0.47, "r²SCAN": 0.241, "PBEsol": 0.251, "LDA": 0.4, "one-shot HSE06": 0.16}, {"member": "2 × (O replaced by 2 F) on each face", "note": "The bare film that its change counts from lies on another cut of the crystal, so that change includes rearranging the film from one cut to the other.", "r²SCAN+rVV10": -0.384, "r²SCAN": -0.573, "PBEsol": -0.462, "LDA": -0.454, "one-shot HSE06": -0.552}, {"member": "3 × (O replaced by 2 F) on each face", "note": "It lies on another cut of the crystal than the one that breaks the fewest bonds, on which it ended higher or left its phase. Its cut leaves part of a rumpled layer on each face, so each of its layers here joins parts of two. Like films may lie on either cut, and a difference between them can be mainly due to that. The bare film that its change counts from lies on another cut of the crystal, so that change includes rearranging the film from one cut to the other.", "r²SCAN+rVV10": -1.314, "r²SCAN": -1.443, "PBEsol": -1.227, "LDA": -1.394, "one-shot HSE06": -1.272}], "agreement": {"margin": 0.02, "all methods": {"on_each_member's_sign": {"agree": 3, "disagree": 0}, "on_each_pair's_order": {"agree": 3, "disagree": 0}}, "r²SCAN against r²SCAN+rVV10": {"on_each_member's_sign": {"agree": 3, "disagree": 0}, "on_each_pair's_order": {"agree": 3, "disagree": 0}, "mean_difference": -0.182, "mean_absolute_difference_as_percent_of_the_mean_size": 25.2, "mean_absolute_difference_in_changes_between_members_as_percent_of_their_mean_size": 5.6}, "PBEsol against r²SCAN+rVV10": {"on_each_member's_sign": {"agree": 3, "disagree": 0}, "on_each_pair's_order": {"agree": 3, "disagree": 0}, "mean_difference": -0.07, "mean_absolute_difference_as_percent_of_the_mean_size": 17.7, "mean_absolute_difference_in_changes_between_members_as_percent_of_their_mean_size": 17.2}, "LDA against r²SCAN+rVV10": {"on_each_member's_sign": {"agree": 3, "disagree": 0}, "on_each_pair's_order": {"agree": 3, "disagree": 0}, "mean_difference": -0.0733, "mean_absolute_difference_as_percent_of_the_mean_size": 10.1, "mean_absolute_difference_in_changes_between_members_as_percent_of_their_mean_size": 0.6}, "one-shot HSE06 against r²SCAN+rVV10": {"on_each_member's_sign": {"agree": 3, "disagree": 0}, "on_each_pair's_order": {"agree": 3, "disagree": 0}, "mean_difference": -0.145, "mean_absolute_difference_as_percent_of_the_mean_size": 24.0, "mean_absolute_difference_in_changes_between_members_as_percent_of_their_mean_size": 19.7}}}, {"quantity": "the film's energy over the compound's usual crystal, against free HF and H2O at 0 K, in meV per cation", "methods_and_checks": ["Single points, in VASP unless another code is named, on r²SCAN+rVV10 structures that the learned potential PET-MAD searched, at 0 K with static nuclei. One-shot HSE06 is HSE06's energy and levels on r²SCAN+rVV10's orbitals, without self-consistency. It hasn't been checked against measurements. A search with twice the effort, from another seed, found a lower form, by over 0.02 J/m², in 3 of 34 films with an ending or moved ions that keep their phase. The largest gain was 0.09 J/m², or 8% of their mean surface energy. The records give the forms so found, but a film with no such start may have missed as much."], "members": [{"member": "1 × (O replaced by 2 F) on each face", "note": "The bare film that its change counts from lies on another cut of the crystal, so that change includes rearranging the film from one cut to the other.", "r²SCAN+rVV10": 128.6, "r²SCAN": 65.9, "PBEsol": 68.5, "LDA": 109.4, "one-shot HSE06": 43.8}, {"member": "2 × (O replaced by 2 F) on each face", "note": "The bare film that its change counts from lies on another cut of the crystal, so that change includes rearranging the film from one cut to the other.", "r²SCAN+rVV10": -105.0, "r²SCAN": -156.7, "PBEsol": -126.2, "LDA": -124.1, "one-shot HSE06": -150.9}, {"member": "3 × (O replaced by 2 F) on each face", "note": "It lies on another cut of the crystal than the one that breaks the fewest bonds, on which it ended higher or left its phase. Its cut leaves part of a rumpled layer on each face, so each of its layers here joins parts of two. Like films may lie on either cut, and a difference between them can be mainly due to that. The bare film that its change counts from lies on another cut of the crystal, so that change includes rearranging the film from one cut to the other.", "r²SCAN+rVV10": -359.2, "r²SCAN": -394.4, "PBEsol": -335.3, "LDA": -381.1, "one-shot HSE06": -347.8}], "agreement": {"margin": 3.0, "all methods": {"on_each_member's_sign": {"agree": 3, "disagree": 0}, "on_each_pair's_order": {"agree": 3, "disagree": 0}}, "r²SCAN against r²SCAN+rVV10": {"on_each_member's_sign": {"agree": 3, "disagree": 0}, "on_each_pair's_order": {"agree": 3, "disagree": 0}, "mean_difference": -49.9, "mean_absolute_difference_as_percent_of_the_mean_size": 25.2, "mean_absolute_difference_in_changes_between_members_as_percent_of_their_mean_size": 5.6}, "PBEsol against r²SCAN+rVV10": {"on_each_member's_sign": {"agree": 3, "disagree": 0}, "on_each_pair's_order": {"agree": 3, "disagree": 0}, "mean_difference": -19.1, "mean_absolute_difference_as_percent_of_the_mean_size": 17.7, "mean_absolute_difference_in_changes_between_members_as_percent_of_their_mean_size": 17.2}, "LDA against r²SCAN+rVV10": {"on_each_member's_sign": {"agree": 3, "disagree": 0}, "on_each_pair's_order": {"agree": 3, "disagree": 0}, "mean_difference": -20.1, "mean_absolute_difference_as_percent_of_the_mean_size": 10.2, "mean_absolute_difference_in_changes_between_members_as_percent_of_their_mean_size": 0.6}, "one-shot HSE06 against r²SCAN+rVV10": {"on_each_member's_sign": {"agree": 3, "disagree": 0}, "on_each_pair's_order": {"agree": 3, "disagree": 0}, "mean_difference": -39.8, "mean_absolute_difference_as_percent_of_the_mean_size": 24.0, "mean_absolute_difference_in_changes_between_members_as_percent_of_their_mean_size": 19.7}}}, {"quantity": "the energy of the change from the bare film, against free HF and H2O at 0 K, in eV for each (O replaced by 2 F)", "methods_and_checks": ["Single points, in VASP unless another code is named, on r²SCAN+rVV10 structures that the learned potential PET-MAD searched, at 0 K with static nuclei. One-shot HSE06 is HSE06's energy and levels on r²SCAN+rVV10's orbitals, without self-consistency. It hasn't been checked against measurements. A search with twice the effort, from another seed, found a lower form, by over 0.02 J/m², in 3 of 34 films with an ending or moved ions that keep their phase. The largest gain was 0.09 J/m², or 8% of their mean surface energy. The records give the forms so found, but a film with no such start may have missed as much."], "members": [{"member": "1 × (O replaced by 2 F) on each face", "note": "The bare film that its change counts from lies on another cut of the crystal, so that change includes rearranging the film from one cut to the other.", "r²SCAN+rVV10": -2.746, "r²SCAN": -2.814, "PBEsol": -2.519, "LDA": -2.575, "one-shot HSE06": -2.742}, {"member": "2 × (O replaced by 2 F) on each face", "note": "The bare film that its change counts from lies on another cut of the crystal, so that change includes rearranging the film from one cut to the other.", "r²SCAN+rVV10": -2.307, "r²SCAN": -2.297, "PBEsol": -2.039, "LDA": -2.222, "one-shot HSE06": -2.15}, {"member": "3 × (O replaced by 2 F) on each face", "note": "It lies on another cut of the crystal than the one that breaks the fewest bonds, on which it ended higher or left its phase. Its cut leaves part of a rumpled layer on each face, so each of its layers here joins parts of two. Like films may lie on either cut, and a difference between them can be mainly due to that. The bare film that its change counts from lies on another cut of the crystal, so that change includes rearranging the film from one cut to the other.", "r²SCAN+rVV10": -2.216, "r²SCAN": -2.165, "PBEsol": -1.917, "LDA": -2.166, "one-shot HSE06": -1.958}], "agreement": {"margin": 0.03, "all methods": {"on_each_member's_sign": {"agree": 3, "disagree": 0}, "on_each_pair's_order": {"agree": 3, "disagree": 0}}, "r²SCAN against r²SCAN+rVV10": {"on_each_member's_sign": {"agree": 3, "disagree": 0}, "on_each_pair's_order": {"agree": 3, "disagree": 0}, "mean_difference": -0.00233, "mean_absolute_difference_as_percent_of_the_mean_size": 1.8, "mean_absolute_difference_in_changes_between_members_as_percent_of_their_mean_size": 22.5}, "PBEsol against r²SCAN+rVV10": {"on_each_member's_sign": {"agree": 3, "disagree": 0}, "on_each_pair's_order": {"agree": 3, "disagree": 0}, "mean_difference": 0.265, "mean_absolute_difference_as_percent_of_the_mean_size": 10.9, "mean_absolute_difference_in_changes_between_members_as_percent_of_their_mean_size": 13.6}, "LDA against r²SCAN+rVV10": {"on_each_member's_sign": {"agree": 3, "disagree": 0}, "on_each_pair's_order": {"agree": 3, "disagree": 0}, "mean_difference": 0.102, "mean_absolute_difference_as_percent_of_the_mean_size": 4.2, "mean_absolute_difference_in_changes_between_members_as_percent_of_their_mean_size": 22.8}, "one-shot HSE06 against r²SCAN+rVV10": {"on_each_member's_sign": {"agree": 3, "disagree": 0}, "on_each_pair's_order": {"agree": 3, "disagree": 0}, "mean_difference": 0.14, "mean_absolute_difference_as_percent_of_the_mean_size": 5.8, "mean_absolute_difference_in_changes_between_members_as_percent_of_their_mean_size": 47.9}}}, {"quantity": "the mean surface energy of its two faces, against free NH3 and H2O at 0 K, in J/m²", "methods_and_checks": ["Single points, in VASP unless another code is named, on r²SCAN+rVV10 structures that the learned potential PET-MAD searched, at 0 K with static nuclei. One-shot HSE06 is HSE06's energy and levels on r²SCAN+rVV10's orbitals, without self-consistency. It hasn't been checked against measurements. A search with twice the effort, from another seed, found a lower form, by over 0.02 J/m², in 3 of 34 films with an ending or moved ions that keep their phase. The largest gain was 0.09 J/m², or 8% of their mean surface energy. The records give the forms so found, but a film with no such start may have missed as much."], "members": [{"member": "1 × (O replaced by NH) on each face", "r²SCAN+rVV10": 2.204, "r²SCAN": 1.988, "PBEsol": 1.852, "LDA": 2.061, "one-shot HSE06": 1.827, "HSE06": 1.822}, {"member": "3 × (O replaced by NH) on each face", "r²SCAN+rVV10": 3.103, "r²SCAN": 2.924, "PBEsol": 2.635, "LDA": 2.84, "one-shot HSE06": 2.677, "HSE06": 2.673}, {"member": "1 × (3 O replaced by 2 N) on each face", "r²SCAN+rVV10": 3.864, "r²SCAN": 3.585, "PBEsol": 3.25, "LDA": 3.668, "one-shot HSE06": 3.225, "HSE06": 3.222}], "agreement": {"margin": 0.02, "all methods": {"on_each_member's_sign": {"agree": 3, "disagree": 0}, "on_each_pair's_order": {"agree": 3, "disagree": 0}}, "r²SCAN against r²SCAN+rVV10": {"on_each_member's_sign": {"agree": 3, "disagree": 0}, "on_each_pair's_order": {"agree": 3, "disagree": 0}, "mean_difference": -0.225, "mean_absolute_difference_as_percent_of_the_mean_size": 7.3, "mean_absolute_difference_in_changes_between_members_as_percent_of_their_mean_size": 6.0}, "PBEsol against r²SCAN+rVV10": {"on_each_member's_sign": {"agree": 3, "disagree": 0}, "on_each_pair's_order": {"agree": 3, "disagree": 0}, "mean_difference": -0.478, "mean_absolute_difference_as_percent_of_the_mean_size": 15.6, "mean_absolute_difference_in_changes_between_members_as_percent_of_their_mean_size": 15.8}, "LDA against r²SCAN+rVV10": {"on_each_member's_sign": {"agree": 3, "disagree": 0}, "on_each_pair's_order": {"agree": 3, "disagree": 0}, "mean_difference": -0.201, "mean_absolute_difference_as_percent_of_the_mean_size": 6.6, "mean_absolute_difference_in_changes_between_members_as_percent_of_their_mean_size": 7.2}, "one-shot HSE06 against r²SCAN+rVV10": {"on_each_member's_sign": {"agree": 3, "disagree": 0}, "on_each_pair's_order": {"agree": 3, "disagree": 0}, "mean_difference": -0.481, "mean_absolute_difference_as_percent_of_the_mean_size": 15.7, "mean_absolute_difference_in_changes_between_members_as_percent_of_their_mean_size": 15.8}, "HSE06 against r²SCAN+rVV10": {"on_each_member's_sign": {"agree": 3, "disagree": 0}, "on_each_pair's_order": {"agree": 3, "disagree": 0}, "mean_difference": -0.485, "mean_absolute_difference_as_percent_of_the_mean_size": 15.9, "mean_absolute_difference_in_changes_between_members_as_percent_of_their_mean_size": 15.7}}}, {"quantity": "the film's energy over the compound's usual crystal, against free NH3 and H2O at 0 K, in meV per cation", "methods_and_checks": ["Single points, in VASP unless another code is named, on r²SCAN+rVV10 structures that the learned potential PET-MAD searched, at 0 K with static nuclei. One-shot HSE06 is HSE06's energy and levels on r²SCAN+rVV10's orbitals, without self-consistency. It hasn't been checked against measurements. A search with twice the effort, from another seed, found a lower form, by over 0.02 J/m², in 3 of 34 films with an ending or moved ions that keep their phase. The largest gain was 0.09 J/m², or 8% of their mean surface energy. The records give the forms so found, but a film with no such start may have missed as much."], "members": [{"member": "1 × (O replaced by NH) on each face", "r²SCAN+rVV10": 602.4, "r²SCAN": 543.3, "PBEsol": 506.2, "LDA": 563.4, "one-shot HSE06": 499.4, "HSE06": 498.0}, {"member": "3 × (O replaced by NH) on each face", "r²SCAN+rVV10": 848.1, "r²SCAN": 799.3, "PBEsol": 720.4, "LDA": 776.4, "one-shot HSE06": 731.7, "HSE06": 730.7}, {"member": "1 × (3 O replaced by 2 N) on each face", "r²SCAN+rVV10": 1056.3, "r²SCAN": 979.8, "PBEsol": 888.4, "LDA": 1002.5, "one-shot HSE06": 881.5, "HSE06": 880.7}], "agreement": {"margin": 3.0, "all methods": {"on_each_member's_sign": {"agree": 3, "disagree": 0}, "on_each_pair's_order": {"agree": 3, "disagree": 0}}, "r²SCAN against r²SCAN+rVV10": {"on_each_member's_sign": {"agree": 3, "disagree": 0}, "on_each_pair's_order": {"agree": 3, "disagree": 0}, "mean_difference": -61.5, "mean_absolute_difference_as_percent_of_the_mean_size": 7.4, "mean_absolute_difference_in_changes_between_members_as_percent_of_their_mean_size": 6.1}, "PBEsol against r²SCAN+rVV10": {"on_each_member's_sign": {"agree": 3, "disagree": 0}, "on_each_pair's_order": {"agree": 3, "disagree": 0}, "mean_difference": -131.0, "mean_absolute_difference_as_percent_of_the_mean_size": 15.6, "mean_absolute_difference_in_changes_between_members_as_percent_of_their_mean_size": 15.8}, "LDA against r²SCAN+rVV10": {"on_each_member's_sign": {"agree": 3, "disagree": 0}, "on_each_pair's_order": {"agree": 3, "disagree": 0}, "mean_difference": -54.8, "mean_absolute_difference_as_percent_of_the_mean_size": 6.6, "mean_absolute_difference_in_changes_between_members_as_percent_of_their_mean_size": 7.2}, "one-shot HSE06 against r²SCAN+rVV10": {"on_each_member's_sign": {"agree": 3, "disagree": 0}, "on_each_pair's_order": {"agree": 3, "disagree": 0}, "mean_difference": -131.0, "mean_absolute_difference_as_percent_of_the_mean_size": 15.7, "mean_absolute_difference_in_changes_between_members_as_percent_of_their_mean_size": 15.8}, "HSE06 against r²SCAN+rVV10": {"on_each_member's_sign": {"agree": 3, "disagree": 0}, "on_each_pair's_order": {"agree": 3, "disagree": 0}, "mean_difference": -132.0, "mean_absolute_difference_as_percent_of_the_mean_size": 15.9, "mean_absolute_difference_in_changes_between_members_as_percent_of_their_mean_size": 15.7}}}, {"quantity": "the energy of the change from the bare film, against free NH3 and H2O at 0 K, in eV for each (O replaced by NH)", "methods_and_checks": ["Single points, in VASP unless another code is named, on r²SCAN+rVV10 structures that the learned potential PET-MAD searched, at 0 K with static nuclei. One-shot HSE06 is HSE06's energy and levels on r²SCAN+rVV10's orbitals, without self-consistency. It hasn't been checked against measurements. A search with twice the effort, from another seed, found a lower form, by over 0.02 J/m², in 3 of 34 films with an ending or moved ions that keep their phase. The largest gain was 0.09 J/m², or 8% of their mean surface energy. The records give the forms so found, but a film with no such start may have missed as much."], "members": [{"member": "1 × (O replaced by NH) on each face", "r²SCAN+rVV10": 1.045, "r²SCAN": 1.006, "PBEsol": 0.982, "LDA": 1.056, "one-shot HSE06": 0.902, "HSE06": 0.899}, {"member": "3 × (O replaced by NH) on each face", "r²SCAN+rVV10": 1.003, "r²SCAN": 1.018, "PBEsol": 0.898, "LDA": 0.92, "one-shot HSE06": 0.92, "HSE06": 0.92}], "agreement": {"margin": 0.03, "all methods": {"on_each_member's_sign": {"agree": 2, "disagree": 0}, "on_each_pair's_order": {"agree": 0, "disagree": 0, "too_close_to_tell": 1}}, "r²SCAN against r²SCAN+rVV10": {"on_each_member's_sign": {"agree": 2, "disagree": 0}, "on_each_pair's_order": {"agree": 0, "disagree": 0, "too_close_to_tell": 1}, "mean_difference": -0.012, "mean_absolute_difference_as_percent_of_the_mean_size": 2.6, "mean_absolute_difference_in_changes_between_members_as_percent_of_their_mean_size": 128.6}, "PBEsol against r²SCAN+rVV10": {"on_each_member's_sign": {"agree": 2, "disagree": 0}, "on_each_pair's_order": {"agree": 1, "disagree": 0}, "mean_difference": -0.084, "mean_absolute_difference_as_percent_of_the_mean_size": 8.2, "mean_absolute_difference_in_changes_between_members_as_percent_of_their_mean_size": 100.0}, "LDA against r²SCAN+rVV10": {"on_each_member's_sign": {"agree": 2, "disagree": 0}, "on_each_pair's_order": {"agree": 1, "disagree": 0}, "mean_difference": -0.036, "mean_absolute_difference_as_percent_of_the_mean_size": 4.6, "mean_absolute_difference_in_changes_between_members_as_percent_of_their_mean_size": 223.8}, "one-shot HSE06 against r²SCAN+rVV10": {"on_each_member's_sign": {"agree": 2, "disagree": 0}, "on_each_pair's_order": {"agree": 0, "disagree": 0, "too_close_to_tell": 1}, "mean_difference": -0.113, "mean_absolute_difference_as_percent_of_the_mean_size": 11.0, "mean_absolute_difference_in_changes_between_members_as_percent_of_their_mean_size": 142.9}, "HSE06 against r²SCAN+rVV10": {"on_each_member's_sign": {"agree": 2, "disagree": 0}, "on_each_pair's_order": {"agree": 0, "disagree": 0, "too_close_to_tell": 1}, "mean_difference": -0.114, "mean_absolute_difference_as_percent_of_the_mean_size": 11.2, "mean_absolute_difference_in_changes_between_members_as_percent_of_their_mean_size": 150.0}}}, {"quantity": "the mean surface energy of its two faces, against free O2 at 0 K, in J/m²", "methods_and_checks": ["Single points, in VASP unless another code is named, on r²SCAN+rVV10 structures that the learned potential PET-MAD searched, at 0 K with static nuclei. One-shot HSE06 is HSE06's energy and levels on r²SCAN+rVV10's orbitals, without self-consistency. It hasn't been checked against measurements. A search with twice the effort, from another seed, found a lower form, by over 0.02 J/m², in 3 of 34 films with an ending or moved ions that keep their phase. The largest gain was 0.09 J/m², or 8% of their mean surface energy. The records give the forms so found, but a film with no such start may have missed as much."], "members": [{"member": "1 × (O added as a peroxide) on each face", "r²SCAN+rVV10": 1.799, "r²SCAN": 1.591, "PBEsol": 1.427, "LDA": 1.531, "one-shot HSE06": 1.489, "HSE06": 1.479}, {"member": "3 × (O added as a peroxide) on each face", "note": "The bare film that its change counts from lies on another cut of the crystal, so that change includes rearranging the film from one cut to the other.", "r²SCAN+rVV10": 2.261, "r²SCAN": 2.156, "PBEsol": 1.859, "LDA": 1.718, "one-shot HSE06": 2.206}], "agreement": {"margin": 0.02, "all methods": {"on_each_member's_sign": {"agree": 2, "disagree": 0}, "on_each_pair's_order": {"agree": 1, "disagree": 0}}, "r²SCAN against r²SCAN+rVV10": {"on_each_member's_sign": {"agree": 2, "disagree": 0}, "on_each_pair's_order": {"agree": 1, "disagree": 0}, "mean_difference": -0.156, "mean_absolute_difference_as_percent_of_the_mean_size": 7.7, "mean_absolute_difference_in_changes_between_members_as_percent_of_their_mean_size": 22.3}, "PBEsol against r²SCAN+rVV10": {"on_each_member's_sign": {"agree": 2, "disagree": 0}, "on_each_pair's_order": {"agree": 1, "disagree": 0}, "mean_difference": -0.387, "mean_absolute_difference_as_percent_of_the_mean_size": 19.1, "mean_absolute_difference_in_changes_between_members_as_percent_of_their_mean_size": 6.5}, "LDA against r²SCAN+rVV10": {"on_each_member's_sign": {"agree": 2, "disagree": 0}, "on_each_pair's_order": {"agree": 1, "disagree": 0}, "mean_difference": -0.406, "mean_absolute_difference_as_percent_of_the_mean_size": 20.0, "mean_absolute_difference_in_changes_between_members_as_percent_of_their_mean_size": 59.5}, "one-shot HSE06 against r²SCAN+rVV10": {"on_each_member's_sign": {"agree": 2, "disagree": 0}, "on_each_pair's_order": {"agree": 1, "disagree": 0}, "mean_difference": -0.182, "mean_absolute_difference_as_percent_of_the_mean_size": 9.0, "mean_absolute_difference_in_changes_between_members_as_percent_of_their_mean_size": 55.2}}}, {"quantity": "the film's energy over the compound's usual crystal, against free O2 at 0 K, in meV per cation", "methods_and_checks": ["Single points, in VASP unless another code is named, on r²SCAN+rVV10 structures that the learned potential PET-MAD searched, at 0 K with static nuclei. One-shot HSE06 is HSE06's energy and levels on r²SCAN+rVV10's orbitals, without self-consistency. It hasn't been checked against measurements. A search with twice the effort, from another seed, found a lower form, by over 0.02 J/m², in 3 of 34 films with an ending or moved ions that keep their phase. The largest gain was 0.09 J/m², or 8% of their mean surface energy. The records give the forms so found, but a film with no such start may have missed as much."], "members": [{"member": "1 × (O added as a peroxide) on each face", "r²SCAN+rVV10": 491.6, "r²SCAN": 434.9, "PBEsol": 390.0, "LDA": 418.6, "one-shot HSE06": 406.9, "HSE06": 404.3}, {"member": "3 × (O added as a peroxide) on each face", "note": "The bare film that its change counts from lies on another cut of the crystal, so that change includes rearranging the film from one cut to the other.", "r²SCAN+rVV10": 618.1, "r²SCAN": 589.3, "PBEsol": 508.0, "LDA": 469.6, "one-shot HSE06": 602.9}], "agreement": {"margin": 3.0, "all methods": {"on_each_member's_sign": {"agree": 2, "disagree": 0}, "on_each_pair's_order": {"agree": 1, "disagree": 0}}, "r²SCAN against r²SCAN+rVV10": {"on_each_member's_sign": {"agree": 2, "disagree": 0}, "on_each_pair's_order": {"agree": 1, "disagree": 0}, "mean_difference": -42.8, "mean_absolute_difference_as_percent_of_the_mean_size": 7.7, "mean_absolute_difference_in_changes_between_members_as_percent_of_their_mean_size": 22.1}, "PBEsol against r²SCAN+rVV10": {"on_each_member's_sign": {"agree": 2, "disagree": 0}, "on_each_pair's_order": {"agree": 1, "disagree": 0}, "mean_difference": -106.0, "mean_absolute_difference_as_percent_of_the_mean_size": 19.1, "mean_absolute_difference_in_changes_between_members_as_percent_of_their_mean_size": 6.7}, "LDA against r²SCAN+rVV10": {"on_each_member's_sign": {"agree": 2, "disagree": 0}, "on_each_pair's_order": {"agree": 1, "disagree": 0}, "mean_difference": -111.0, "mean_absolute_difference_as_percent_of_the_mean_size": 20.0, "mean_absolute_difference_in_changes_between_members_as_percent_of_their_mean_size": 59.7}, "one-shot HSE06 against r²SCAN+rVV10": {"on_each_member's_sign": {"agree": 2, "disagree": 0}, "on_each_pair's_order": {"agree": 1, "disagree": 0}, "mean_difference": -50.0, "mean_absolute_difference_as_percent_of_the_mean_size": 9.0, "mean_absolute_difference_in_changes_between_members_as_percent_of_their_mean_size": 54.9}}}, {"quantity": "the energy of the change from the bare film, against free O2 at 0 K, in eV for each (O added as a peroxide)", "methods_and_checks": ["Single points, in VASP unless another code is named, on r²SCAN+rVV10 structures that the learned potential PET-MAD searched, at 0 K with static nuclei. One-shot HSE06 is HSE06's energy and levels on r²SCAN+rVV10's orbitals, without self-consistency. It hasn't been checked against measurements. A search with twice the effort, from another seed, found a lower form, by over 0.02 J/m², in 3 of 34 films with an ending or moved ions that keep their phase. The largest gain was 0.09 J/m², or 8% of their mean surface energy. The records give the forms so found, but a film with no such start may have missed as much."], "members": [{"member": "1 × (O added as a peroxide) on each face", "r²SCAN+rVV10": 0.158, "r²SCAN": 0.138, "PBEsol": 0.052, "LDA": -0.102, "one-shot HSE06": 0.163, "HSE06": 0.149}, {"member": "3 × (O added as a peroxide) on each face", "note": "The bare film that its change counts from lies on another cut of the crystal, so that change includes rearranging the film from one cut to the other.", "r²SCAN+rVV10": 0.39, "r²SCAN": 0.458, "PBEsol": 0.332, "LDA": 0.102, "one-shot HSE06": 0.577}], "agreement": {"margin": 0.03, "all methods": {"on_each_member's_sign": {"agree": 1, "disagree": 1}, "on_each_pair's_order": {"agree": 1, "disagree": 0}}, "r²SCAN against r²SCAN+rVV10": {"on_each_member's_sign": {"agree": 2, "disagree": 0}, "on_each_pair's_order": {"agree": 1, "disagree": 0}, "mean_difference": 0.024, "mean_absolute_difference_as_percent_of_the_mean_size": 16.1, "mean_absolute_difference_in_changes_between_members_as_percent_of_their_mean_size": 37.9}, "PBEsol against r²SCAN+rVV10": {"on_each_member's_sign": {"agree": 2, "disagree": 0}, "on_each_pair's_order": {"agree": 1, "disagree": 0}, "mean_difference": -0.082, "mean_absolute_difference_as_percent_of_the_mean_size": 29.9, "mean_absolute_difference_in_changes_between_members_as_percent_of_their_mean_size": 20.7}, "LDA against r²SCAN+rVV10": {"on_each_member's_sign": {"agree": 1, "disagree": 1}, "on_each_pair's_order": {"agree": 1, "disagree": 0}, "mean_difference": -0.274, "mean_absolute_difference_as_percent_of_the_mean_size": 100.0, "mean_absolute_difference_in_changes_between_members_as_percent_of_their_mean_size": 12.1}, "one-shot HSE06 against r²SCAN+rVV10": {"on_each_member's_sign": {"agree": 2, "disagree": 0}, "on_each_pair's_order": {"agree": 1, "disagree": 0}, "mean_difference": 0.096, "mean_absolute_difference_as_percent_of_the_mean_size": 35.0, "mean_absolute_difference_in_changes_between_members_as_percent_of_their_mean_size": 78.4}}}]}